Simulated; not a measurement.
{"formula": "C15H13Br2MnN3", "space_group": "P-1", "property": "relaxed structure and formation energy", "method": {"name": "r²SCAN+rVV10", "program": "dft", "known_error": "On molecular and organic crystals with hydrogen in our tests, none with a Hubbard U, it put 14 formation energies 0.1 eV per atom below their measured enthalpies, and made volumes 5% too small, on average. Its competing phases and elements may have used any of our builds. Put on one zero, their energies agreed within 0.13 meV per atom in nine of ten, but about one magnetic run in fifty ended in another state."}, "notes": ["The hull is built from a list of measured and predicted phases of these elements, in the same method. Most of those were relaxed by a learned potential and then loosely by DFT, which in a few left the potential's cell as it was.", "In our tests the cohesive energies of 22 transition metals missed by 0.4 eV per atom on average, and a compound carries its elements' errors in proportion.", "The formation energy leaves out zero-point energy, which matters with so much hydrogen, and in our tests those of compounds rich in N–H bonds lay 0.06 to 0.19 eV per atom below their measured enthalpies.", "The cohesive energy is relative to free atoms, and not to free molecules.", "An organic compound can lie far above the hull and still keep, since its bonds change only over high barriers.", "The groups are judged by their atoms' distances, and leave out bonds to metals.", "A label such as N1 counts that element's sites, in the structure's order.", "Our list of phases has no other structure of this formula, so none was compared.", "Without a U, the gap in r²SCAN+rVV10 of a compound with moments on an open d shell can be several times too narrow.", "r²SCAN+rVV10 can choose the wrong magnetic order, or give one to a crystal that really has none."], "caution": "Some of these results are doubtful; see the notes after them.", "structure": {"cell": {"a": 8.802, "b": 9.824, "c": 9.744, "alpha": 103.35, "beta": 109.67, "gamma": 97.33}, "sites": [["N", "2i", 0.0209, 0.0049, 0.2181], ["N", "2i", 0.0211, 0.2905, 0.2805], ["N", "2i", 0.329, 0.2579, 0.4554], ["H", "2i", 0.0131, 0.0992, 0.7853], ["H", "2i", 0.0179, 0.6194, 0.6814], ["H", "2i", 0.0364, 0.406, 0.0605], ["H", "2i", 0.124, 0.0148, 0.1921], ["H", "2i", 0.2456, 0.1637, 0.0258], ["H", "2i", 0.2441, 0.6467, 0.905], ["H", "2i", 0.259, 0.7075, 0.3876], ["H", "2i", 0.2865, 0.4918, 0.0155], ["H", "2i", 0.267, 0.5931, 0.5923], ["H", "2i", 0.4782, 0.0796, 0.1862], ["H", "2i", 0.436, 0.5193, 0.8122], ["H", "2i", 0.48, 0.822, 0.1254], ["H", "2i", 0.4752, 0.1947, 0.6307], ["Mn", "2i", 0.0874, 0.1617, 0.4597], ["C", "2i", 0.1107, 0.9525, 0.8838], ["C", "2i", 0.1121, 0.8066, 0.8508], ["C", "2i", 0.1564, 0.3979, 0.1342], ["C", "2i", 0.1666, 0.3374, 0.2502], ["C", "2i", 0.2434, 0.0501, 0.0045], ["C", "2i", 0.2444, 0.76, 0.9375], ["C", "2i", 0.2992, 0.4477, 0.1096], ["C", "2i", 0.3218, 0.3227, 0.3447], ["C", "2i", 0.3741, 0.003, 0.0934], ["C", "2i", 0.375, 0.8577, 0.0596], ["C", "2i", 0.3751, 0.6977, 0.4659], ["C", "2i", 0.3796, 0.6353, 0.5788], ["C", "2i", 0.4521, 0.4385, 0.2022], ["C", "2i", 0.4668, 0.3759, 0.3213], ["C", "2i", 0.4756, 0.2488, 0.5455], ["Br", "2i", 0.0894, 0.3675, 0.6839], ["Br", "2i", 0.2197, 0.9787, 0.5897]], "relaxed_in": "r²SCAN+rVV10", "before_relaxation": {"source": "a measured one from the Crystallography Open Database", "space_group": "P-1", "cell": {"a": 8.883, "b": 9.873, "c": 9.916, "alpha": 103.06, "beta": 110.4, "gamma": 97.35}, "sites": [["N", "2i", 0.0192, 0.0058, 0.2201], ["N", "2i", 0.0193, 0.2896, 0.2812], ["N", "2i", 0.3275, 0.2578, 0.4531], ["H", "2i", 0.0146, 0.0867, 0.7811], ["H", "2i", 0.0175, 0.6318, 0.6817], ["H", "2i", 0.0456, 0.4069, 0.0739], ["H", "2i", 0.1089, 0.0116, 0.1938], ["H", "2i", 0.2417, 0.1472, 0.0273], ["H", "2i", 0.2479, 0.6634, 0.9139], ["H", "2i", 0.2747, 0.7065, 0.4045], ["H", "2i", 0.2813, 0.4882, 0.0314], ["H", "2i", 0.2862, 0.5999, 0.5916], ["H", "2i", 0.4588, 0.0691, 0.178], ["H", "2i", 0.4615, 0.5269, 0.8147], ["H", "2i", 0.4644, 0.8279, 0.1205], ["H", "2i", 0.4813, 0.2026, 0.617], ["Mn", "2i", 0.087, 0.1628, 0.4588], ["C", "2i", 0.1124, 0.9514, 0.8824], ["C", "2i", 0.1146, 0.8071, 0.8504], ["C", "2i", 0.1505, 0.3985, 0.1368], ["C", "2i", 0.1631, 0.3386, 0.2508], ["C", "2i", 0.242, 0.0485, 0.0046], ["C", "2i", 0.2458, 0.7617, 0.9377], ["C", "2i", 0.292, 0.4478, 0.1117], ["C", "2i", 0.3193, 0.3236, 0.3437], ["C", "2i", 0.3717, 0.0022, 0.0937], ["C", "2i", 0.3748, 0.8594, 0.0602], ["C", "2i", 0.3775, 0.6986, 0.4716], ["C", "2i", 0.3846, 0.636, 0.581], ["C", "2i", 0.4439, 0.4379, 0.202], ["C", "2i", 0.4613, 0.3757, 0.3202], ["C", "2i", 0.4749, 0.2481, 0.541], ["Br", "2i", 0.0925, 0.3682, 0.6798], ["Br", "2i", 0.2184, 0.9804, 0.5911]]}}, "values": {"formation_energy_eV_per_atom": -0.128, "energy_above_hull_meV_per_atom": 176, "cohesive_energy_eV_per_atom": 5.03, "band_gap_eV": 1.77, "gap_is_direct": false, "least_direct_gap_eV": 1.79, "density_g_per_cm3": 1.99, "volume_Å3_per_atom": 11.06, "magnetic_order": "antiferromagnetic", "kind_of_order_is_decided_in_this_method": true, "net_moment_μB_per_formula_unit": 0.0, "covalent_groups_of_non_metals_per_formula_unit": {"C15H13N3": 1}, "dimensions_of_bonding": 0, "is_polar": false, "nearest_neighbours_Å": {"N–H": 1.02, "H–C": 1.08, "N–C": 1.32, "C–C": 1.37, "N–Mn": 2.23, "Mn–Br": 2.6}, "neighbours": {"N1": "2 H at 1.02 Å (108° apart), 1 C at 1.43 Å and 1 Mn at 2.33 Å (C–N–Mn 106°)", "N2": "1 H at 1.03 Å, 2 C at 1.44 and 1.45 Å (C–N–C 114°) and 1 Mn at 2.35 Å", "N3": "2 C at 1.32 and 1.36 Å (118° apart) and 1 Mn at 2.23 Å", "H1": "1 N at 1.02 Å, facing 1 Br at 3.09 Å (N–H···Br 161°, beyond van der Waals contact)", "H2": "1 N at 1.03 Å, facing 1 Br at 2.63 Å (N–H···Br 155°)", "H3, H5, H6, H7, H8, H9, H10, H11, H12 and H13": "1 C at 1.08 to 1.09 Å", "H4": "1 N at 1.02 Å", "Mn": "3 N (1 at 2.23, 1 at 2.33 and 1 at 2.35 Å) and 3 Br (1 at 2.60, 1 at 2.61 and 1 at 2.70 Å) [MnN₃Br₃ octahedron, angles 71 to 104°]", "C1, C2, C4 and C8": "2 C at 1.38 to 1.43 Å and 1 N at 1.36 to 1.45 Å", "C3, C5, C6, C7, C9, C10, C11, C12 and C13": "1 H at 1.08 to 1.09 Å and 2 C at 1.37 to 1.41 Å (C–C–C 119 to 121°)", "C14": "3 C (2 at 1.41 and 1 at 1.43 Å)", "C15": "1 H at 1.08 Å, 1 N at 1.32 Å and 1 C at 1.40 Å (N–C–C 124°)", "Br1": "1 Mn at 2.60 Å", "Br2": "2 Mn at 2.61 and 2.70 Å (89° apart)"}, "shortest_distances_of_other_pairs_Å": {"Mn–Mn": 3.71}, "lowest_mixture_of_other_formulas": [{"formula": "C", "share_of_atoms": 0.412}, {"formula": "Mn(NH3)2Br2", "space_group": "C2/m", "share_of_atoms": 0.324, "formation_energy_eV_per_atom": -0.691, "structure_is_by_analogy": true}, {"formula": "CH4", "space_group": "I-43m", "share_of_atoms": 0.147, "formation_energy_eV_per_atom": -0.258, "structure_is_from": "the Materials Project"}, {"formula": "NH3", "space_group": "P2_13", "share_of_atoms": 0.118, "formation_energy_eV_per_atom": -0.365, "structure_is_from": "the Materials Project"}], "energy_above_that_mixture_meV_per_atom": 176}, "measured": ["Measured at 120 K: a = 8.883 Å, b = 9.873 Å, c = 9.916 Å, α = 103.06°, β = 110.40° and γ = 97.35° (Seewald et al., Acta Crystallographica E, 2005; COD 2206928). The relaxed volume is 2.7% smaller. In the measured cell, the relaxed fractional coordinates put every atom but H within 0.08 Å of its measured place, and every H within 0.22 Å. A measured place of H is often rough, above all where it was found with X-rays, which hardly see H and put it too near the atom that it is bonded to."], "notes_on_the_results": {"notes": ["DFT reaches this structure both by itself and after a learned potential has taken the relaxation's first steps. No distortion of lower symmetry was looked for, except any that an order of spins or orbitals brings, so the crystal may be unstable against one.", "Some of its opposed spins lie within one molecule or ion, so they may only be paired there, with no long-range order.", "Through its 3 N and 3 Br, Mn shares an edge with 1 Mn. That count leaves out C.", "The strongest bonds, judged by their lengths, form separate Mn₂C₃₀N₆H₂₆Br₄ groups, and the shortest contact between those is H–H at 2.06 Å. Between atoms other than H it is C–C at 3.24 Å.", "The formation energy is relative to N₂ molecules, H₂ molecules, antiferromagnetic δ-Mn (lower in r²SCAN+rVV10 than its usual form), graphite and solid Br₂.", "The band gap is indirect, from Γ to the zone-boundary point k = (0, 0, 0.5). The least direct gap lies at the zone-boundary point k = (0, 0, 0.5). Here k is in the reciprocal axes of the conventional cell."]}, "run_times": {"relaxation_and_ground_state": ["The learned potential PET-OMat, first guess at the structure, which DFT may not use (68 atoms): 46 s on 4 vCPUs (AMD EPYC).", "r²SCAN+rVV10 single point, 24 runs (spin-polarised): from 10 s to 34 s (both of those: 68 atoms, 18 k-points, light settings) on 16 vCPUs, summing to 6.9 min.", "r²SCAN+rVV10 relaxation, 5 runs (68 atoms, spin-polarised): from 19 s (18 k-points, 2 steps) to 2.5 min (60 k-points, 6 steps) on 16 vCPUs (AMD EPYC), summing to 5.5 min.", "r²SCAN+rVV10 single point with band energies, 2 runs (68 atoms, 60 k-points, spin-polarised): 3.4 min (bands at 76 k-points) and 4.3 min (bands at 37 k-points) on 16 vCPUs (Intel Xeon).", "Together these used 5.4 vCPU-hours."]}}